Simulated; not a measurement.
{"formula": "KCO2N3", "space_group": "P2_1/c", "property": "band gap under pressure", "method": {"name": "r²SCAN, from cells of slightly less and more volume with the shape and atoms relaxed, at 0 K", "program": "dft", "known_error": "In our tests of r²SCAN on nine mostly stiff crystals without moments, the gap's dE/d ln V was on average 1.0 eV from the measured one and its dE/dP 7 meV per GPa, though a soft crystal's error per GPa can be many times that."}, "notes": ["The remaining notes are on the crystal's structure and ground state.", "The gap in r²SCAN is typically 20 to 30% too narrow, by our tests."], "caution": "Some of these results are doubtful; see the notes after them.", "structure": {"cell": {"a": 6.862, "b": 7.439, "c": 8.533, "beta": 108.72}, "sites": [["K", "4e", 0.1488, 0.1026, 0.3563], ["C", "4e", 0.4353, 0.0607, 0.7923], ["O", "4e", 0.1099, 0.7212, 0.4745], ["O", "4e", 0.4226, 0.6969, 0.0013], ["N", "4e", 0.2586, 0.045, 0.7265], ["N", "4e", 0.2985, 0.7014, 0.5361], ["N", "4e", 0.3635, 0.5647, 0.6429]], "relaxed_in": "r²SCAN", "starting_structure": "a calculated one from the Materials Project"}, "values": {"gap_slope_with_pressure_meV_per_GPa": -25.9, "gap_slope_with_log_volume_eV": 0.4, "least_direct_gap_slope_with_log_volume_eV": 0.4, "hydrostatic_bulk_modulus_GPa": 15.4}, "ground_state": {"method": "r²SCAN", "program": "dft", "energy_above_hull_meV_per_atom": 666, "band_gap_eV": 3.72, "magnetic_order": "none"}, "notes_on_the_results": {"notes": ["With 2% less and more volume (steps of 0.02 in ln V), and the shape and atoms relaxed, the pressure changes by +0.33 and −0.29 GPa, which is a bulk modulus of 15.4 GPa. Each 1% of volume changes a by 0.15%, b by 0.71% and c by 0.14%, and the angles too.", "The r²SCAN gap changes by −8 meV when squeezed and by +8 meV when stretched, so dE/d ln V is 0.40 eV and dE/dP is −25.9 meV per GPa.", "The gap stays direct, so the least direct gap has nearly the same slope.", "A slope of under 1 eV in the volume is within the method's error, so even its sign is unsure."]}, "run_times": {"this_property": ["r²SCAN relaxation in a fixed cell, 7 runs (28 atoms, 96 k-points): from 35 s (4 steps) to 78 s (7 steps) on 16 vCPUs (Intel Xeon), summing to 5.7 min.", "r²SCAN single point with band energies, 3 runs (28 atoms, 24 k-points, bands at 38 k-points): 13 to 26 s each on 16 vCPUs (Intel Xeon), summing to 54 s.", "Together these used 1.8 vCPU-hours."]}}